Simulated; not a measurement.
{"formula": "MnSe", "space_group": "F-43m", "property": "band gap and magnetic moments under pressure", "method": {"name": "r²SCAN, from cells of slightly less and more volume with the shape and atoms relaxed, at 0 K", "program": "dft", "known_error": "In our tests of r²SCAN on nine mostly stiff crystals without moments, the gap's dE/d ln V was on average 1.0 eV from the measured one and its dE/dP 7 meV per GPa, though a soft crystal's error per GPa can be many times that, and those tests say nothing of a magnet's slopes."}, "notes": ["The remaining notes are on the crystal's structure and ground state.", "r²SCAN can choose the wrong magnetic order, or give one to a crystal that really has none."], "caution": "The crystal's structure or ground state is in some doubt; see the notes after the results.", "values": {"gap_slope_with_pressure_meV_per_GPa": -58.9, "gap_slope_with_log_volume_eV": 3.06, "least_direct_gap_slope_with_log_volume_eV": 2.61, "log_moment_slope_with_log_volume": 0.22, "hydrostatic_bulk_modulus_GPa": 52.0}, "structure": {"cell": {"a": 5.841}, "sites": [["Mn", "4a", 0, 0, 0], ["Se", "4c", 0.25, 0.25, 0.25]], "relaxed_in": "r²SCAN", "starting_structure": "a measured one from the Crystallography Open Database"}, "ground_state": {"method": "r²SCAN", "program": "dft", "energy_above_hull_meV_per_atom": 0, "band_gap_eV": 2.2, "magnetic_order": "antiferromagnetic"}, "notes_on_the_results": {"notes": ["With 2% less and more volume (steps of 0.02 in ln V), and the shape and atoms relaxed, in the same magnetic order, the pressure changes by +1.08 and −1.00 GPa, which is a bulk modulus of 52.0 GPa.", "The r²SCAN gap changes by −62 meV when squeezed and by +60 meV when stretched, so dE/d ln V is 3.06 eV and dE/dP is −58.9 meV per GPa.", "The least direct gap changes by −53 meV when squeezed and by +51 meV when stretched, so its dE/d ln V is 2.61 eV and its dE/dP is −50.1 meV per GPa.", "The integral of the spin density's size, which is 2.34 μB per atom, changes by −0.44% when squeezed and by +0.42% when stretched, so d ln m/d ln V is 0.22.", "The remaining notes are on the crystal's structure and ground state.", "In its magnetic order, a distortion strains the crystal by up to 0.4%, which is averaged out in the structure that is given.", "Without a U, the gap in r²SCAN of a compound with moments on an open d shell can be several times too narrow."]}, "run_times": {"this_property": ["r²SCAN relaxation in a fixed cell, 5 runs (8 atoms, 200 k-points, spin-polarised, 1 step): 9 to 15 s each on 16 vCPUs (AMD EPYC), summing to 58 s.", "r²SCAN single point with band energies, 3 runs (8 atoms, 200 k-points, bands at 39 k-points, spin-polarised): 29 s each on 4 vCPUs (AMD EPYC), summing to 87 s.", "Together these used 21 vCPU-minutes."]}}